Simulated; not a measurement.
{"material": "amorphous SiO₂/largely crystalline HfO₂ with an oxide layer of Be, at 10.9×10¹⁴ cations/cm²", "family": "thinner and thicker dipole layers between amorphous silica and largely crystalline hafnia", "design": {"dopant": "Be", "codopant": null, "share": 50, "cations": 12}, "added_cations_1e14_per_cm2": {"Be": 10.88}, "method": "Learned potentials made this structure. NEP89 quenched the two films, and PET-MAD relaxed them, and then, with every mass set to 25 u, melted the middle of the stack at 5000 K, held it at 3200 K for 4.5 ps, cooled it to 1400 K in 9 ps and then to 100 K, and relaxed it. r²SCAN at 500 eV (PAW, Γ point, dipole correction) then relaxed it for up to 12 steps, towards 0.12 eV/Å. Atoms tagged 0 stayed where the potentials put them, and those tagged 2 moved as one body. The undoped stacks' and crystalline oxides' values were calculated beforehand in the DFT code, with the same PAW files. A threshold shift is the vacuum step of a blank, which is the same stack with a layer of HfO₂, less this stack's. The blank's layer has as many cations as this one. What HSE06 adds to the blank is taken from a blank with eight. No cell was tested for whether bonds still join the silica to the hafnia.", "check_against_measurements": "At this dose the method failed its check. With La, Al and Y, mean shifts from the blank were 0.37 V off, where predicting no shift gives 0.29, though the three came out in the measured order. From the stack with no layer, which wasn't the check's zero, they were 0.20 V off. The measured values were interpolated or scaled from other doses, and the other elements and quantities are unchecked at this one. No measured shift was compared for Be.", "limits": "There is no silicon channel, gate metal or fixed charge, and the layer was put at the interface by hand. The potentials have no explicit long-range electrostatics. PET-MAD's energies favour large dipoles more than r²SCAN's do, so it probably exaggerates differences between layers. The slab's free faces can set its gap. The melt's height is fixed by an assumed volume for each oxide, which the added thickness mostly repeats.", "note": "This is one small glass. Its step scatters from glass to glass by 0.6 to 1.2 V, depending on the layer, so only the mean of many is a prediction. A state's shares are as the DFT code divides it among the atoms, and another division would give other shares.", "zero_of_the_shifts": "The blank only adds HfO₂ to HfO₂, which should shift nothing, yet its vacuum step lies 0.41 ± 0.05 V from that of the stack with no layer, for an unknown cause. So the zero of these shifts is unsure by about that much, and those from the blank were mostly more negative than the measured ones. This layer's mean shift is negative from the blank and positive from the stack with no layer, so the calculation doesn't show which way it moves a threshold.", "threshold_shift_of_all_cells_V": {"mean": -0.054, "standard_error": 0.084, "cells": 128, "mean_from_the_stack_with_no_layer": 0.356}, "r2SCAN": {"vacuum_step_hafnia_less_silica_eV": -2.416, "slab_gap_eV": 3.826, "highest_filled_state_shares": {"O": 0.94, "Si": 0.03, "Hf": 0.0, "Be": 0.02}, "lowest_empty_state_shares": {"O": 0.4, "Si": 0.0, "Hf": 0.59, "Be": 0.0}, "threshold_shift_V": 1.059, "largest_force_left_eV_per_angstrom": 0.097, "dopants": {"Be": {"effective_coordination_number": 2.98, "oxygen_bond_angstrom": 1.566, "share_of_its_oxygens_on_Si": 0.24, "share_of_its_oxygens_on_Hf": 0.64}}, "Si_O_Si_bridges": 43, "oxygens_on_one_Si": 10, "O_O_bonds": 0}, "structure_from_the_learned_potentials": {"cell_angstrom": [10.5, 10.5, 28.0], "elements": "O Si O Si O O O Si Si Si Si O O O O O O O Si O O O O O O O O Si Si O O O Si Si Si Si O O O O O Si O Si Si O O Si O O O Si Si Si O O Si O O O O O O O O O O Si Si O O Si O O O O Hf O Hf O Hf O O O O O O O Hf O O O O Hf O Hf Hf Hf Hf Hf O O O O O O O O Hf Hf O O O O O O O O Hf Hf O O Hf O Hf O O Hf O Hf O Hf O O Hf O Hf O Hf Hf O Hf O O O Be O Be Be Be Be Be O O O O O Be O Be Be Be O Be O O O Be", "tags": "111000110111011110001100110111010010110011110001111000000001000001000001122112111111121221121221221122221211112111222112122222222112112122121122111111111111111111111111", "positions_angstrom": [[0.031, 4.09, 11.557], [4.261, 2.53, 11.742], [5.578, 10.374, 14.603], [8.991, 2.382, 6.342], [5.299, 9.043, 7.241], [9.316, 6.219, 5.256], [1.159, 6.352, 10.94], [9.253, 3.68, 12.456], [4.609, 7.704, 7.824], [1.861, 7.251, 12.055], [5.476, 1.332, 15.436], [1.626, 0.231, 10.296], [9.418, 9.768, 7.603], [9.968, 10.212, 11.897], [7.093, 5.289, 9.708], [3.446, 7.025, 11.828], [4.05, 5.322, 9.702], [3.86, 3.095, 8.129], [1.38, 1.75, 6.701], [6.755, 5.609, 5.248], [3.088, 2.867, 18.466], [4.655, 7.732, 9.456], [10.026, 8.776, 5.255], [5.055, 3.831, 5.989], [6.906, 2.693, 9.904], [7.855, 4.303, 11.958], [8.08, 2.36, 7.696], [4.533, 6.596, 10.635], [0.566, 4.99, 10.328], [5.893, 7.653, 14.153], [10.437, 7.407, 7.453], [9.126, 2.091, 12.352], [5.292, 5.45, 5.922], [2.692, 6.386, 6.273], [2.718, 1.019, 9.423], [8.342, 5.941, 8.882], [5.715, 6.392, 11.693], [9.754, 5.466, 9.513], [0.071, 2.704, 6.614], [8.96, 0.892, 5.637], [1.732, 4.211, 9.514], [0.612, 9.666, 10.902], [1.29, 7.005, 13.536], [8.674, 0.685, 11.686], [9.948, 10.167, 6.105], [8.339, 5.241, 7.441], [8.464, 3.611, 5.423], [7.565, 1.529, 9.007], [7.396, 0.102, 12.426], [8.608, 0.835, 10.042], [4.99, 1.306, 12.443], [4.161, 2.634, 6.607], [5.199, 0.071, 7.756], [8.218, 5.172, 5.822], [0.951, 0.298, 6.102], [2.693, 2.35, 5.935], [10.4, 7.28, 5.823], [2.547, 5.174, 7.366], [3.906, 0.121, 8.734], [10.408, 8.732, 9.783], [8.208, 7.57, 8.722], [5.4, 6.366, 7.289], [3.919, 6.022, 5.238], [6.625, 0.3, 8.463], [1.715, 1.569, 8.264], [3.435, 2.061, 10.422], [4.995, 1.237, 6.63], [9.597, 8.398, 8.453], [3.162, 4.442, 8.694], [3.12, 7.67, 7.167], [1.366, 6.71, 5.421], [6.754, 4.074, 10.764], [5.451, 2.556, 19.146], [1.836, 9.67, 22.757], [1.838, 6.172, 22.762], [8.721, 6.792, 14.675], [4.385, 4.514, 18.428], [1.835, 2.67, 22.758], [6.696, 9.662, 17.52], [10.44, 7.922, 17.113], [4.042, 0.926, 18.599], [3.033, 6.107, 18.666], [2.619, 0.792, 17.105], [5.505, 6.386, 18.933], [8.173, 2.659, 18.617], [4.242, 4.422, 20.748], [9.585, 1.636, 15.001], [9.491, 4.428, 20.747], [2.987, 7.921, 22.333], [8.115, 9.7, 19.022], [5.394, 0.848, 17.031], [9.495, 7.92, 20.748], [3.888, 4.853, 16.451], [2.984, 0.92, 22.33], [6.762, 0.923, 20.944], [0.008, 7.675, 14.879], [0.401, 9.67, 21.228], [5.652, 6.172, 21.232], [4.043, 7.967, 18.434], [9.157, 7.88, 18.709], [9.488, 0.927, 20.745], [1.516, 4.422, 20.943], [9.528, 9.674, 22.696], [9.526, 2.675, 22.698], [0.146, 6.304, 19.099], [9.529, 6.172, 22.704], [6.857, 2.127, 15.218], [2.924, 9.616, 18.875], [1.418, 9.63, 17.423], [1.351, 6.287, 17.479], [6.766, 4.423, 20.942], [1.578, 8.799, 11.825], [7.473, 7.781, 17.486], [8.191, 6.002, 18.93], [4.238, 0.922, 20.748], [7.089, 6.172, 22.761], [4.279, 9.673, 22.706], [0.456, 5.9, 15.67], [1.445, 2.5, 17.367], [8.233, 0.922, 22.33], [5.409, 9.692, 19.074], [4.279, 6.17, 22.701], [8.238, 7.921, 22.332], [1.521, 7.921, 20.942], [2.984, 4.42, 22.332], [7.085, 2.674, 22.759], [6.769, 7.92, 20.944], [5.648, 2.673, 21.232], [7.087, 9.671, 22.758], [9.239, 0.876, 18.637], [8.753, 4.588, 16.56], [5.649, 9.671, 21.233], [8.126, 0.437, 16.799], [0.158, 9.66, 19.053], [0.399, 2.672, 21.229], [0.153, 2.493, 19.066], [8.236, 4.422, 22.331], [1.513, 0.921, 20.941], [3.171, 3.813, 14.535], [0.401, 6.173, 21.232], [5.121, 8.577, 16.65], [9.409, 4.381, 18.564], [4.244, 7.928, 20.751], [4.275, 2.672, 22.7], [0.522, 9.628, 15.335], [7.115, 6.807, 14.739], [0.15, 0.871, 17.119], [6.034, 0.389, 12.983], [5.113, 6.566, 13.132], [5.382, 8.801, 15.058], [10.386, 2.916, 14.751], [8.165, 1.481, 15.595], [2.509, 7.946, 16.978], [4.236, 2.316, 15.162], [9.636, 4.098, 14.022], [4.32, 5.472, 14.06], [6.304, 4.226, 17.614], [9.464, 5.259, 15.254], [5.31, 3.757, 11.434], [6.906, 6.517, 18.268], [10.335, 0.461, 15.599], [6.708, 2.995, 18.398], [3.13, 3.209, 12.719], [7.206, 4.651, 16.432], [0.753, 4.368, 17.648], [6.488, 5.667, 15.578], [1.358, 3.054, 15.346], [4.96, 5.521, 15.458]]}, "structure_after_r2SCAN": {"cell_angstrom": [10.5, 10.5, 28.0], "elements": "O Si O Si O O O Si Si Si Si O O O O O O O Si O O O O O O O O Si Si O O O Si Si Si Si O O O O O Si O Si Si O O Si O O O Si Si Si O O Si O O O O O O O O O O Si Si O O Si O O O O Hf O Hf O Hf O O O O O O O Hf O O O O Hf O Hf Hf Hf Hf Hf O O O O O O O O Hf Hf O O O O O O O O Hf Hf O O Hf O Hf O O Hf O Hf O Hf O O Hf O Hf O Hf Hf O Hf O O O Be O Be Be Be Be Be O O O O O Be O Be Be Be O Be O O O Be", "tags": "111000110111011110001100110111010010110011110001111000000001000001000001122112111111121221121221221122221211112111222112122222222112112122121122111111111111111111111111", "positions_angstrom": [[0.064, 4.046, 11.5], [4.36, 2.392, 11.682], [5.686, 10.106, 14.454], [8.991, 2.382, 6.342], [5.299, 9.043, 7.241], [9.316, 6.219, 5.256], [1.254, 6.306, 10.844], [9.313, 3.563, 12.388], [4.609, 7.704, 7.824], [1.966, 7.175, 11.967], [5.654, 1.048, 15.317], [1.646, 0.213, 10.293], [9.418, 9.768, 7.603], [10.053, 10.131, 11.889], [7.13, 5.224, 9.7], [3.553, 6.962, 11.806], [4.08, 5.277, 9.7], [3.86, 3.095, 8.129], [1.38, 1.75, 6.701], [6.755, 5.609, 5.248], [3.34, 2.52, 18.324], [4.695, 7.702, 9.456], [10.026, 8.776, 5.255], [5.055, 3.831, 5.989], [7.04, 2.626, 9.972], [7.913, 4.257, 11.993], [8.08, 2.36, 7.696], [4.609, 6.536, 10.602], [0.582, 4.964, 10.275], [6.096, 7.365, 14.072], [10.437, 7.407, 7.453], [9.147, 1.99, 12.23], [5.292, 5.45, 5.922], [2.692, 6.386, 6.273], [2.718, 1.006, 9.404], [8.342, 5.941, 8.882], [5.807, 6.248, 11.622], [9.764, 5.482, 9.509], [0.071, 2.704, 6.614], [8.96, 0.892, 5.637], [1.735, 4.16, 9.48], [0.683, 9.599, 10.878], [1.421, 6.836, 13.434], [8.747, 0.556, 11.599], [9.948, 10.167, 6.105], [8.339, 5.241, 7.441], [8.464, 3.611, 5.423], [7.616, 1.485, 8.994], [7.487, -0.075, 12.331], [8.676, 0.71, 9.963], [5.088, 1.132, 12.324], [4.161, 2.634, 6.607], [5.199, 0.071, 7.756], [8.218, 5.172, 5.822], [0.951, 0.298, 6.102], [2.693, 2.35, 5.935], [10.4, 7.28, 5.823], [2.547, 5.174, 7.366], [3.906, 0.121, 8.734], [10.443, 8.688, 9.769], [8.208, 7.57, 8.722], [5.4, 6.366, 7.289], [3.919, 6.022, 5.238], [6.625, 0.3, 8.463], [1.715, 1.569, 8.264], [3.476, 2.031, 10.384], [4.995, 1.237, 6.63], [9.597, 8.398, 8.453], [3.162, 4.442, 8.694], [3.12, 7.67, 7.167], [1.366, 6.71, 5.421], [6.817, 4.028, 10.781], [5.713, 2.182, 19.016], [2.098, 9.306, 22.613], [2.099, 5.808, 22.617], [8.889, 6.478, 14.601], [4.619, 4.166, 18.305], [2.096, 2.306, 22.613], [6.942, 9.31, 17.373], [10.676, 7.58, 16.995], [4.287, 0.576, 18.46], [3.271, 5.767, 18.564], [2.853, 0.446, 16.986], [5.76, 6.03, 18.794], [8.409, 2.303, 18.461], [4.503, 4.059, 20.604], [9.78, 1.301, 14.836], [9.753, 4.064, 20.602], [3.249, 7.557, 22.189], [8.359, 9.354, 18.875], [5.632, 0.515, 16.901], [9.756, 7.556, 20.604], [4.068, 4.588, 16.363], [3.245, 0.557, 22.186], [7.024, 0.559, 20.8], [0.153, 7.376, 14.804], [0.663, 9.306, 21.084], [5.914, 5.808, 21.088], [4.283, 7.618, 18.292], [9.397, 7.527, 18.578], [9.75, 0.563, 20.601], [1.778, 4.059, 20.799], [9.789, 9.31, 22.552], [9.787, 2.311, 22.553], [0.392, 5.957, 18.959], [9.791, 5.808, 22.559], [7.056, 1.804, 15.087], [3.17, 9.264, 18.735], [1.66, 9.29, 17.281], [1.604, 5.933, 17.336], [7.028, 4.06, 20.798], [1.68, 8.725, 11.765], [7.705, 7.424, 17.356], [8.428, 5.65, 18.815], [4.499, 0.558, 20.603], [7.35, 5.808, 22.616], [4.54, 9.309, 22.561], [0.679, 5.58, 15.535], [1.679, 2.157, 17.237], [8.495, 0.559, 22.185], [5.665, 9.336, 18.934], [4.54, 5.806, 22.557], [8.499, 7.557, 22.187], [1.783, 7.558, 20.797], [3.246, 4.056, 22.187], [7.347, 2.31, 22.614], [7.03, 7.557, 20.799], [5.91, 2.309, 21.087], [7.349, 9.307, 22.614], [9.479, 0.527, 18.49], [8.957, 4.272, 16.452], [5.911, 9.307, 21.088], [8.36, 0.068, 16.619], [0.407, 9.317, 18.913], [0.66, 2.309, 21.084], [0.402, 2.128, 18.935], [8.497, 4.059, 22.187], [1.774, 0.558, 20.797], [3.319, 3.563, 14.492], [0.662, 5.809, 21.088], [5.34, 8.265, 16.514], [9.643, 4.032, 18.42], [4.505, 7.564, 20.606], [4.537, 2.308, 22.556], [0.72, 9.31, 15.222], [7.293, 6.476, 14.638], [0.375, 0.552, 16.974], [6.111, 0.182, 12.841], [5.257, 6.336, 13.076], [5.563, 8.528, 14.926], [10.558, 2.598, 14.596], [8.362, 1.124, 15.418], [2.746, 7.601, 16.852], [4.428, 2.069, 15.11], [9.787, 3.825, 13.96], [4.452, 5.241, 13.976], [6.511, 3.854, 17.457], [9.666, 4.955, 15.156], [5.372, 3.652, 11.428], [7.156, 6.162, 18.135], [10.543, 0.147, 15.463], [6.94, 2.621, 18.222], [3.226, 2.991, 12.702], [7.407, 4.29, 16.274], [0.986, 4.023, 17.532], [6.668, 5.303, 15.43], [1.52, 2.727, 15.237], [5.133, 5.233, 15.344]]}, "run_times": ["melt and quench of 2 cells with the learned potential PET-MAD, 64 runs (168 atoms): 2,757 to 4,748 s each on 4 vCPUs (AMD EPYC, Intel Xeon).", "r²SCAN relaxation, 128 runs (168 atoms): 110 to 756 s each on 16 vCPUs (AMD EPYC, Intel Xeon).", "HSE06 single point, 4 runs (168 atoms): 396 to 638 s each on 16 vCPUs (AMD EPYC, Intel Xeon)."]}